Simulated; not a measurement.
{"formula": "NbVPd4", "space_group": "C2/m", "property": "plasma frequency and Fermi velocity", "method": {"name": "r²SCAN", "program": "The DFT code and BoltzTraP2 26.3.1", "known_error": "In our tests on 28 metals, its plasma frequencies missed the measured ones by 13% in the median and were mostly too high, most of all in the magnets Fe and FeSn, at 1.7 and 2.6 times the measured."}, "notes": ["BoltzTraP2 interpolated the bands from 2316 irreducible k-points. The sums over the Fermi surface are at 300 K, without spin–orbit coupling. The plasma frequency is Drude's, unscreened. All electrons are taken to have one mean free path λ, which isn't calculated. Correlations that make electrons heavier are left out.", "These are the figures of the magnetic order that is given, and can change much with that order.", "The remaining notes are on the crystal's structure and ground state.", "r²SCAN can give a metal moments that are too large, or that the real one lacks, and can choose the wrong order."], "structure": {"cell": {"a": 4.731, "b": 8.39, "c": 4.724, "beta": 105.27}, "sites": [["Nb", "2a", 0, 0, 0], ["V", "2d", 0, 0.5, 0.5], ["Pd", "4g", 0, 0.3373, 0], ["Pd", "4h", 0, 0.1639, 0.5]], "relaxed_in": "r²SCAN", "starting_structure": "a calculated one from the Alexandria database"}, "values": {"plasma_frequency_eV": 3.02, "rms_fermi_velocity_1e5_m_per_s": 3.3, "resistivity_times_mean_free_path_1e-16_ohm_m2": 19.7, "lowest_plasma_frequency_eV": 2.58, "highest_plasma_frequency_eV": 3.4, "resistivity_times_mean_free_path_along_best_axis_1e-16_ohm_m2": 15.4, "resistivity_times_mean_free_path_along_worst_axis_1e-16_ohm_m2": 27.4}, "ground_state": {"method": "r²SCAN", "program": "dft", "energy_above_hull_meV_per_atom": 14, "magnetic_order": "antiferromagnetic"}, "notes_on_the_results": {"notes": ["The plasma frequency is 3.40 eV at 12° from a, 3.01 at 12° from the normal to the ab plane and 2.58 along b, with a root mean square of 3.02. On their own k-mesh, these sums have 0.48 states per eV and atom at the Fermi level.", "The resistivity times λ is 15.4 × 10⁻¹⁶ Ω m² at 13° from a, 19.9 at 13° from the normal to the ab plane and 27.4 along b, with a harmonic mean of 19.7."]}, "run_times": {"this_property": ["r²SCAN single point with band energies, 14 runs (12 atoms, 486 k-points, spin-polarised): from 31 s (bands at 301 k-points) to 79 s (bands at 320 k-points) on 16 vCPUs (AMD EPYC), summing to 12 min.", "BoltzTraP2, band interpolation and Boltzmann transport, 4 runs (12 atoms, 16 bands): from 3 s (125 irreducible k-points) to 35 s (2,316 irreducible k-points) on 4 vCPUs (AMD EPYC), summing to 54 s.", "Together these used 3.3 vCPU-hours."]}}